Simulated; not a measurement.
{"formula": "Sc6Pd5Cu", "space_group": "Immm", "property": "relaxed structure and formation energy", "method": {"name": "r²SCAN", "program": "dft", "known_error": "On alloys and other crystals with few anions or none in our tests, it missed measured formation enthalpies by 0.05 eV per atom and volumes by 1.5% on average. Its competing phases and elements may have used any of our builds. Put on one zero, their energies agreed within 0.13 meV per atom in nine of ten, but about one magnetic run in fifty ended in another state."}, "notes": ["A learned potential took the relaxation's first steps, and DFT finished it. No distortion of lower symmetry was looked for, except any that an order of spins or orbitals brings, so the crystal may be unstable against one.", "The hull is built from a list of measured and predicted phases of these elements, in the same method. Most of those were relaxed by a learned potential and then loosely by DFT, which in a few left the potential's cell as it was.", "In our tests the cohesive energies of 22 transition metals missed by 0.4 eV per atom on average, and a compound carries its elements' errors in proportion.", "The states at the Fermi level are averaged over about 0.1 eV.", "A label such as Sc1 counts that element's sites, in the structure's order.", "The formation energy is relative to hcp Sc (ferromagnetic in r²SCAN, unlike the real metal; the moments lower that metal by about 40 meV per Sc atom), fcc Pd (ferromagnetic in r²SCAN, unlike the real metal; the moments lower that metal by about 10 meV per Pd atom) and fcc Cu.", "Our list of phases has no other structure of this formula, so none was compared."], "values": {"formation_energy_eV_per_atom": -0.801, "energy_above_hull_meV_per_atom": 1, "cohesive_energy_eV_per_atom": 4.85, "band_gap_eV": 0.0, "states_at_fermi_level_per_eV_per_atom": 0.66, "unenhanced_sommerfeld_coefficient_mJ_per_K2_per_mol_of_atoms": 1.56, "density_g_per_cm3": 6.75, "volume_Å3_per_atom": 17.73, "magnetic_order": "none", "dimensions_of_bonding": 3, "is_polar": false, "nearest_neighbours_Å": {"Sc–Cu": 2.83, "Sc–Pd": 2.83}, "neighbours": {"Sc1": "6 Pd (2 at 2.83, 2 at 2.85 and 2 at 2.87 Å), 2 Cu at 2.84 Å and 6 Sc (5 at 3.27 and 1 at 3.32 Å)", "Sc2": "1 Cu at 2.83 Å, 7 Pd at 2.83 to 2.87 Å and 6 Sc at 3.27 to 3.31 Å", "Pd1": "8 Sc (4 at 2.84 and 4 at 2.85 Å), 2 Cu at 3.29 Å and 4 Pd at 3.30 Å", "Pd2": "8 Sc (2 at 2.83, 4 at 2.85 and 2 at 2.87 Å) and 6 Pd (2 at 3.27, 2 at 3.29 and 2 at 3.30 Å)", "Pd3": "8 Sc (2 at 2.83, 4 at 2.84 and 2 at 2.87 Å), 4 Pd (2 at 3.27 and 2 at 3.29 Å) and 2 Cu at 3.28 Å", "Cu": "8 Sc (4 at 2.83 and 4 at 2.84 Å) and 6 Pd (4 at 3.28 and 2 at 3.29 Å)"}, "lowest_mixture_of_other_formulas": [{"formula": "Sc4Pd3Cu", "space_group": "P4/mmm", "share_of_atoms": 0.667, "formation_energy_eV_per_atom": -0.749, "structure_is_from": "Alexandria"}, {"formula": "ScPd", "space_group": "Pm-3m", "share_of_atoms": 0.333, "formation_energy_eV_per_atom": -0.908, "structure_is_from": "the Materials Project"}], "energy_above_that_mixture_meV_per_atom": 1}, "structure": {"cell": {"a": 4.64, "b": 6.588, "c": 13.921}, "sites": [["Sc", "4g", 0, 0.2518, 0], ["Sc", "8l", 0, 0.2491, 0.3345], ["Pd", "2b", 0, 0.5, 0.5], ["Pd", "4i", 0, 0, 0.1685], ["Pd", "4j", 0.5, 0, 0.3336], ["Cu", "2c", 0.5, 0.5, 0]], "relaxed_in": "r²SCAN", "before_relaxation": {"source": "a calculated one from the Alexandria database", "space_group": "Immm", "cell": {"a": 4.692, "b": 6.584, "c": 14.078}, "sites": [["Sc", "4g", 0, 0.2512, 0], ["Sc", "8l", 0, 0.2494, 0.3349], ["Pd", "2b", 0, 0.5, 0.5], ["Pd", "4i", 0, 0, 0.1687], ["Pd", "4j", 0.5, 0, 0.3333], ["Cu", "2c", 0.5, 0.5, 0]]}}, "notes_on_the_results": {"notes": ["The relaxed crystal is itself among the listed phases, one from Alexandria.", "No lower state came from starting with parallel or opposed spins."]}, "run_times": {"relaxation_and_ground_state": ["The learned potential PET-MAD, first guess at the structure, which DFT may not use (12 atoms): 11 s on 4 vCPUs (AMD EPYC).", "r²SCAN single point, 8 runs (12 atoms): from 8 s (144 k-points, light settings) to 35 s (144 k-points, spin-polarised, light settings) on 4 vCPUs (AMD EPYC), summing to 2.6 min.", "r²SCAN single point, 3 runs: from 11 s (12 atoms, 432 k-points) to 21 s (24 atoms, 72 k-points, spin-polarised, light settings) on 16 vCPUs (AMD EPYC), summing to 46 s.", "r²SCAN relaxation (12 atoms, 200 k-points, 4 steps): 14 s on 16 vCPUs (AMD EPYC).", "r²SCAN single point with band energies (12 atoms, 192 k-points, bands at 175 k-points): 24 s on 16 vCPUs (AMD EPYC).", "Together these used 33 vCPU-minutes."]}}